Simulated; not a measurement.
{"formula": "MgScON", "space_group": "P4/mmm", "property": "refractive index and optical absorption", "method": {"name": "r²SCAN by independent particles, moved to HSE06's gap, without excitons, local fields, phonons or spin–orbit coupling", "program": "dft", "known_error": "In our tests on 54 crystals with direct gaps over 1.2 eV, it missed the refractive index measured below the gap by 3% on average, while Abbe numbers were about a quarter too high, and absorption near the edge was often only half the measured."}, "notes": ["The onsets share the error of HSE06's gap. In our tests on 150 semiconductors to which it gave 1 to 4 eV, HSE06 missed the measured gap by 0.3 eV on average, and was up to about 1 eV too narrow in ionic ones.", "The remaining notes are on the crystal's structure and ground state.", "The gap in r²SCAN is typically 20 to 30% too narrow, by our tests."], "structure": {"cell": {"a": 3.112, "c": 4.366}, "sites": [["Mg", "1a", 0, 0, 0], ["Sc", "1d", 0.5, 0.5, 0.5], ["O", "1c", 0.5, 0.5, 0], ["N", "1b", 0, 0, 0.5]], "relaxed_in": "r²SCAN", "starting_structure": "a calculated one from the Open Quantum Materials Database"}, "values": {"refractive_index_at_long_wavelengths": 2.34, "electronic_permittivity": 5.49, "refractive_index_at_589_nm": 2.78, "refractive_index_at_589_nm_by_polarisation": {"across c": 3.06, "along c": 2.13}, "birefringence_at_long_wavelengths": 0.389, "birefringence_at_589_nm": 0.926, "abbe_number": null, "onset_of_direct_absorption_at_1_per_μm_eV": 2.01, "onset_above_band_gap_eV": 0.0, "onset_of_direct_absorption_at_10_per_μm_eV": 2.28, "direct_absorption_at_589_nm_per_μm": 5.2, "efficiency_of_an_ideal_solar_cell_0.5_μm_thick_by_direct_absorption_percent": 22.4}, "ground_state": {"method": "r²SCAN", "program": "dft", "energy_above_hull_meV_per_atom": 77, "magnetic_order": "none"}, "notes_on_the_results": {"notes": ["Every transition is moved up by 0.74 eV, which makes the least direct gap 2.01 eV, as in HSE06. That is also its band gap.", "The transition across r²SCAN's least direct gap, at Γ, is allowed: its Kane energy 2|p|²/m is 3.23 eV, as a mean over polarisations (4.9 across c and 0.00 along c). That is summed over the 2 transitions within about 0.03 eV of the lowest.", "Some polarisation reaches 1 per μm at 2.01 eV, and at 4.05 eV all of them do, a spread of 2.05 eV. By axis, it is first reached at 2.01 eV across c and 4.05 eV along c.", "Up to 9 eV, the mean ε₂, smoothed by 0.1 eV, has peaks of 2.7 at 2.4 eV and 6.0 at 6.5 eV.", "Light of 589 nm lies above the direct gap, so the index there is the real part of a complex one, which we haven't tested and which can change fast with the wavelength. The mean index doesn't rise from 656 nm to 486, where it is 2.60 and 2.39, so it has no Abbe number.", "Sunlight (AM1.5G) offers 14.4 mA/cm² above the band gap of 2.01 eV, of which a film 500 nm thick on a mirror, with no reflection at its front, absorbs 14.3. With only the radiative loss of a perfect absorber with that gap, a film's efficiency would be 22.4%."]}, "run_times": {"this_property": ["HSE06 single point with band energies (4 atoms, 432 k-points, bands at 5 k-points): 9 s on 16 vCPUs (Intel Xeon).", "r²SCAN single point with independent-particle optics (4 atoms, 392 k-points, 196-point k-mesh for the optics, 32 bands, k·p interpolation between the k-points): 22 s on 4 vCPUs (Intel Xeon).", "r²SCAN single point with independent-particle optics (4 atoms, 392 k-points, 1 k-point for the optics, 11 empty bands): 10 s on 4 vCPUs (Intel Xeon).", "Together these used 4.5 vCPU-minutes."]}}